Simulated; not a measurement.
{"material": "amorphous Zr₇₈Nb₂₂", "nominal_atomic_percent": {"Nb": 22.0, "Zr": 78.0}, "how_its_cells_were_made": "The learned potential PET-MAD-S 1.6 cooled 6 melts of about 100 atoms (starting temperature 1900 to 2100 K) at 15 to 140 K/ps, with its pressure corrected to DFT's, to 45% of their starting temperature, and then to 300 K in a few ps. VASP, in r²SCAN at one k-point, without spin, then relaxed each glass's atoms and volume at 0 K. So fast a quench leaves more disorder than a real glass has, and the composition may really crystallise or unmix.", "cell": "Number 2 of 5. One cell's values scatter about the glass's.", "atoms_in_the_cell": {"Nb": 22, "Zr": 78}, "structure": {"method": "A learned potential's quench, relaxed in r²SCAN by VASP.", "cubic_cell_side_angstrom": 13.045, "positions_angstrom": {"Nb": [[3.31, 9.04, 3.87], [1.13, 1.72, 2.72], [10.4, 12.14, 8.21], [1.33, 3.87, 4.84], [2.25, 2.36, 0.04], [6.39, 3.94, 3.5], [0.41, 1.13, 5.36], [12.32, 2.19, 0.61], [3.35, 4.77, 12.71], [4.18, 4.48, 5.65], [6.35, 10.32, 12.22], [10.47, 5.36, 10.51], [5.77, 2.33, 5.61], [8.29, 10.55, 8.98], [6.29, 10.9, 7.19], [3.15, 0.62, 1.97], [12.28, 3.34, 6.45], [10.03, 7.42, 8.96], [1.93, 12.53, 6.99], [12.64, 7.05, 6.48], [4.08, 11.06, 5.66], [7.21, 11.3, 1.92]], "Zr": [[12.71, 0.93, 8.27], [9.7, 7.94, 5.0], [10.29, 5.43, 6.88], [4.98, 7.42, 11.88], [9.01, 11.06, 5.82], [2.22, 0.06, 10.04], [10.47, 0.93, 5.95], [2.04, 10.08, 1.28], [3.44, 10.68, 8.55], [1.02, 12.81, 0.14], [6.01, 5.72, 1.12], [10.92, 4.8, 1.17], [7.69, 8.26, 7.18], [8.63, 5.52, 3.21], [10.24, 0.12, 0.69], [11.38, 2.8, 3.56], [9.12, 10.51, 12.74], [5.44, 6.73, 3.89], [2.35, 2.59, 7.61], [5.33, 2.73, 0.33], [3.13, 6.69, 1.8], [11.99, 12.72, 3.03], [10.79, 9.97, 10.35], [8.04, 5.22, 9.06], [4.39, 12.61, 12.85], [7.81, 0.56, 7.64], [1.91, 7.47, 12.25], [0.74, 4.54, 1.98], [12.27, 11.49, 5.89], [9.03, 12.93, 10.56], [5.71, 8.99, 9.42], [9.74, 10.69, 2.86], [4.55, 11.45, 2.76], [5.04, 6.05, 8.39], [2.72, 7.86, 9.33], [0.52, 9.95, 11.57], [10.46, 2.69, 11.67], [6.56, 12.61, 4.93], [7.55, 2.51, 10.77], [3.38, 1.14, 4.83], [2.58, 4.71, 10.06], [1.61, 11.64, 3.93], [12.83, 7.56, 9.53], [10.03, 2.58, 8.59], [10.53, 7.78, 2.18], [4.67, 0.43, 7.69], [0.17, 7.51, 1.45], [11.83, 5.77, 4.16], [10.97, 9.31, 7.35], [8.64, 3.16, 5.47], [0.33, 10.8, 8.82], [7.31, 0.29, 12.94], [6.03, 1.24, 2.56], [4.27, 2.11, 10.74], [6.7, 9.47, 4.25], [4.98, 8.89, 1.45], [8.04, 7.9, 10.98], [11.99, 12.88, 11.11], [0.46, 2.45, 10.78], [8.58, 5.46, 12.64], [7.04, 5.52, 6.07], [2.07, 5.7, 7.16], [1.92, 6.73, 4.41], [3.61, 3.68, 2.77], [1.54, 9.23, 6.47], [12.03, 10.35, 1.0], [5.92, 12.38, 10.15], [8.49, 2.89, 1.22], [8.91, 0.75, 3.41], [5.81, 4.73, 11.05], [11.01, 7.62, 12.2], [0.02, 5.02, 12.02], [4.46, 8.15, 6.5], [5.86, 3.25, 8.21], [12.73, 4.59, 8.81], [3.5, 10.07, 11.55], [12.53, 9.13, 4.01], [7.79, 8.32, 1.23]]}}, "density": {"method": "The volume that VASP's r²SCAN gave after the learned potential's quench.", "known_error": "Against 31 measured amorphous metals it was 3% high on average, and its root-mean-square error in a change was 9%.", "g_per_cm3": 6.85}, "resistivity": {"method": "Calculated by the Kubo–Greenwood formula, in r²SCAN without spin, by our plane-wave PAW DFT code, at 500 eV on a shifted 3×3×3 mesh. The formula's delta function is broadened to a half-width of 0.1 eV at 1/e of its height. The conductivity is averaged over the axes. The structure is VASP's relaxed one, with no thermal motion, so the temperature enters only by the Fermi function. Spin–orbit coupling, localisation beyond the cell, and a real sample's impurities, voids and surfaces are left out.", "known_error": "It narrowly missed our bar on 93 measured amorphous metals with under 40% of Mn, Fe and Co. It was about 10% low on average, and the root-mean-square error of the logarithm was 26% (32% among films), against 53% for one constant. By a split made afterwards, the 71 that are based on transition metals give 21% against 28%, with 83% of clearly different pairs in the right order, where our bar is 85%. All ten that measure over 300 µΩ cm came out at 0.4 to 0.7 of that. Only one of the 93 held nitrogen, and none was a boride or phosphide of an early transition metal.", "cautions": ["Some of these results are doubtful; see the notes after them."], "at_300_k_microohm_cm": 143.0, "at_other_broadenings_microohm_cm": {"0.05 eV": 147.0, "0.2 eV": 134.0, "0.4 eV": 126.0}, "notes_on_the_results": {"cautions": ["In this cell, the program found no broadening at which the conductivity is level at 300 K.", "Among the checked alloys that were calculated at 100 to 200 µΩ cm, one constant did as well as this method (22%), so a small difference from another such alloy may not be real."]}}, "density_of_states": {"method": "Our sums over the same levels, in r²SCAN without spin, by our plane-wave PAW DFT code, each broadened by exp(−x²/s²) with s = 0.15 eV, and counting both spins.", "known_error": "It wasn't checked against measurements. A measured Sommerfeld coefficient is larger than the bare one, by the electrons' coupling to vibrations and spins.", "at_the_fermi_level_per_ev_and_atom": 1.1}, "run_times": ["r²SCAN ground state and Kubo–Greenwood sums in our DFT code (100 atoms): 461 s on 16 vCPUs (AMD EPYC)."]}